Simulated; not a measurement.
{"formula": "Bi4Sb3Te", "space_group": "Pm", "property": "surface energy and work function", "of": {"face": "(1 0 0)", "terminations": ["SbTe, with Bi at 1.62 Å beneath it as cut", "2 Bi, with 2 Sb at 1.61 Å beneath it as cut"]}, "method": {"name": "r²SCAN+rVV10 on a slab", "program": "dft", "known_error": "In our r²SCAN tests, work functions were 0.2 eV too low on average and up to 0.7 (37 faces of 16 crystals), and five elements' mean surface energies within 21% of measurement; compounds' are untested."}, "notes": ["The surface stress is rough: in our test on one face of a metal, it went from 0.8 to 1.9 N/m with the mesh and the thickness.", "The cut breaks 8.6 Bi–Sb (3.38 to 3.40 Å) and 8.6 Bi–Te (3.33 to 3.37 Å) bonds per nm², for the two new faces together.", "The slab's two sides differ, so its energy and stress are their means, and any pair of numbers is in the order of the terminations.", "The slab is bare and stoichiometric. A learned potential (PET-OMat) chose its cut and starting positions, from which r²SCAN+rVV10 relaxed it, with its middle held. A reconstruction may have been missed, and no other thickness was tried.", "The values leave out spin–orbit coupling."], "caution": "Some of these results are doubtful; see the notes after them.", "structure": {"cell": {"a": 7.84, "b": 4.398, "c": 7.951, "beta": 108.22}, "sites": [["Bi", "1a", 0, 0, 0], ["Bi", "1a", 0.486, 0, 0.4861], ["Bi", "1b", 0.0053, 0.5, 0.5115], ["Bi", "1b", 0.4986, 0.5, 0.0177], ["Sb", "1a", 0.2166, 0, 0.7473], ["Sb", "1a", 0.7163, 0, 0.2472], ["Sb", "1b", 0.2201, 0.5, 0.2475], ["Te", "1b", 0.7153, 0.5, 0.747]], "relaxed_in": "r²SCAN+rVV10", "starting_structure": "a calculated one from the Alexandria database", "slab": {"atoms": 16, "thickness_A": 14.9, "surface_cell": {"a": 4.4, "b": 7.95, "gamma": 90.0}}}, "values": {"mean_surface_energy_J_per_m2": 0.37, "work_function_eV": [4.56, 3.91], "mean_tensile_surface_stress_averaged_over_directions_N_per_m": 1.0, "outer_atoms_move_out_from_slab_middle_A": [{"Te": -0.02, "Sb": 0.18}, {"Bi": 0.01}]}, "ground_state": {"method": "r²SCAN+rVV10", "program": "dft", "energy_above_hull_meV_per_atom": 53, "magnetic_order": "none"}, "notes_on_the_results": {"notes": ["The atoms of so soft a crystal can stay where the learned potential left them, with forces under the limit, so the outer atoms' moves are unsure.", "Another cut of this face gives 0.42 J/m², as the mean of its two sides."]}, "run_times": {"this_property": ["The learned potential PET-OMat, first guess at the structure, which DFT may not use (8 atoms): 14 s on 4 vCPUs (AMD EPYC).", "The learned potential PET-OMat, screening and relaxations of candidate slabs, 3 runs (at most 112 atoms): from 48 s (1 face) to 2.7 min (13 faces) on 16 vCPUs (AMD EPYC), summing to 4.4 min.", "r²SCAN+rVV10 relaxation in a fixed cell, 7 runs (cell with vacuum): from 32 s (16 atoms, 45 k-points, 6 steps) to 91 s (24 atoms, 36 k-points, 6 steps) on 16 vCPUs (AMD EPYC), summing to 6.9 min.", "r²SCAN+rVV10 single point, 11 runs: from 26 s (16 atoms, 91 k-points, cell with vacuum) to 66 s (32 atoms, 49 k-points, cell with vacuum) on 16 vCPUs, summing to 7.5 min.", "Together these used 5.0 vCPU-hours.", "These runs were for 7 cuts of its faces together."]}}